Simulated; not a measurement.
{"formula": "Si", "space_group": "Fd-3m", "property": "a dopant's or impurity's charge states, levels and formation energy", "of": {"defect": "interstitial C"}, "series": ["Guests between the atoms in Si (Fd-3m)", "C between the atoms in different crystals"], "results": {"r²SCAN": {"method": {"name": "r²SCAN supercell at one k-point, searched from several starting structures in PBEsol, corrected for its size, and set against HSE06's band edges, with the energies of the states that are stable or nearly so from a larger supercell of 128 atoms at four k-points", "program": "VASP 6.6.1 for the supercells and the alignment of the band edges, and our DFT code for the host's permittivities, gap in HSE06 and competing phases, with our own scripts for the search, the relaxations and the size correction", "known_error": "As it's run here, against 10 measured levels of interstitials (all in Si or Ge), this method was 0.08 eV off on average, or 7% of the gap (18% at worst), where guessing mid-gap is 27% off. Any that it didn't find in the gap (2) count as at its edge. That passed our mark. The tests of the method as it's run here weren't blind: the calculation, and our rules for which values count, were refined after results on those cases had been seen, though nothing was fitted to them. Formation energies were checked only for 8 interstitial 3d metals in Si, and were 0.43 eV (16%) from measured ones on average, and mostly too low.", "formation_energies": "They are VASP's, all raised by 0.01 eV, which is our DFT code's difference from it on single points at a charge of 0, each with its own elements. That is because VASP's PAW files here are lighter."}, "values": {"host_band_gap_in_HSE06_eV": 1.14, "stable_charges": [1, 0, -1], "transition_levels": [{"charges": "+1/0", "above_valence_band_eV": 0.45, "below_conduction_band_eV": 0.69}, {"charges": "0/-1", "above_valence_band_eV": 1.05, "below_conduction_band_eV": 0.09}], "formation_energy_with_fermi_level_at_valence_band_top_eV": {"+2": 4.45, "+1": 3.85, "0": 4.3, "-1": 5.34, "-2": 6.83}, "formation_energy_with_fermi_level_in_mid_gap_eV": 4.3, "growth_for_these_energies": {"favours_the_defect": "most", "chemical_potentials_from_elements_at_0_K_eV": {"C": -0.59}, "in_equilibrium_with": ["solid SiC from the Materials Project"]}, "unpaired_electrons": {"+1": 1, "0": 0, "-1": 1}, "capture_of_a_carrier": {"check_of_the_relaxation_energy": {"method": "r²SCAN in VASP, on its own structures, corrected for each cell's size", "in_the_first_supercell_at_one_k_point_eV": 0.14, "in_128_atoms_with_four_k_points_eV": 0.09}, "charge_before": 1, "captures": "electron", "zero_phonon_line_eV": 0.69, "relaxation_energy_eV": 0.14, "mean_phonon_energy_meV": 53, "huang_rhys_factor": 2.6, "classical_barrier_to_nonradiative_capture_eV": 0.58, "emission_peak_if_radiative_eV": 0.56, "emission_width_at_300_K_eV": 0.23}}, "bader_charges": {"method": "Bader's partition of r²SCAN's density in our DFT code, on VASP's structures and spins, in units of e. They are usually much smaller than formal charges.", "doubt": "For this defect, or for many in silicon, our DFT code warned of the partition, or left some electrons in basins without a nucleus. So all these charges may be far off.", "by_the_cell's_charge": {"+1": {"guest": -2.42, "nearest_neighbours": [{"element": "Si", "count": 3, "mean_charge": 0.59, "in_the_perfect_crystal": 0.0}]}, "0": {"guest": -2.77, "nearest_neighbours": [{"element": "Si", "count": 3, "mean_charge": 0.77, "in_the_perfect_crystal": 0.0}]}, "−1": {"guest": -2.75, "nearest_neighbours": [{"element": "Si", "count": 3, "mean_charge": 0.94, "in_the_perfect_crystal": 0.0}]}}}, "second_code": {"method": "Our DFT code repeated the stable states in r²SCAN as single points on VASP's structures and spins, with its own PAW files and its own energies of the elements. It then searched each for a lower electronic state, with the spin free and the atoms held. The structures, the band edges, any change in a larger supercell and any hydrogen-like estimate are taken from the first calculation, so those aren't checked.", "levels_above_valence_band": {"(+1/0)": {"VASP_eV": 0.45, "dft_eV": 0.42, "difference_as_percent_of_the_gap": -2.2}, "(0/−1)": {"VASP_eV": 1.05, "dft_eV": 1.04, "difference_as_percent_of_the_gap": -0.7}}, "formation_energy_from_the_elements_in_mid_gap": {"VASP_eV": 3.69, "dft_eV": 3.71, "difference_as_percent": 0.3}, "search_by_charge": {"+1": "It found no state more than 0.05 eV lower.", "0": "It found no state more than 0.05 eV lower.", "−1": "It found no state more than 0.05 eV lower."}}, "g0w0": {"method": "Our DFT code ran G₀W₀ from r²SCAN, without spin–orbit coupling, on the host's own cell, with a k-mesh of 5×5×5, and on the defect's closed shells, with the supercell's 54 sites and one k-point. A closed shell's quasiparticle gives the level with the atoms held, and our own code corrects that for the cell's size, taking its charge as a point. VASP's energy of the relaxation that follows is added where an electron leaves, and subtracted where one arrives. A level that takes several electrons at once is the mean of its steps. These levels weren't converged in the cell's size or checked against measurements, and a d or f level can depend strongly on the functional from which G₀W₀ starts.", "host's_gap_eV": 1.29, "levels": {"(+1/0)": {"r²SCAN's_level_as_percent_of_HSE06's_gap": 39, "G₀W₀'s_level_above_its_valence_band_eV": 0.55, "as_percent_of_its_gap": 43, "steps": [{"from_charge": 0, "to_charge": 1, "G₀W₀'s_level_with_the_atoms_held_eV": 0.41, "r²SCAN's_relaxation_energy_eV": 0.14}]}, "(0/−1)": {"r²SCAN's_level_as_percent_of_HSE06's_gap": 92, "G₀W₀'s_level_above_its_valence_band_eV": 1.13, "as_percent_of_its_gap": 88, "steps": [{"from_charge": 0, "to_charge": -1, "G₀W₀'s_level_with_the_atoms_held_eV": 1.44, "r²SCAN's_relaxation_energy_eV": 0.23, "change_in_a_larger_supercell_eV": -0.07}]}}}}, "HSE06": {"method": {"name": "HSE06 supercell at one k-point, with the atoms relaxed from where r²SCAN left them after a search in PBEsol, and corrected for its size, with r²SCAN's changes of energy in a larger supercell of 128 atoms at four k-points", "program": "Our DFT code, after the semilocal runs in VASP 6.6.1, with our own scripts for the search, the relaxations and the size correction", "known_error": "As it's run here, against 9 measured levels of interstitials (all in Si or Ge), this method was 0.13 eV off on average, or 12% of the gap (28% at worst), where guessing mid-gap is 26% off. Any that it didn't find in the gap (2) count as at its edge. That missed our pass mark, since it lacked over a fifth of the levels. It gave no value for 1 more. The tests of the method as it's run here weren't blind: the calculation, and our rules for which values count, were refined after results on those cases had been seen, though nothing was fitted to them."}, "values": {"host_band_gap_eV": 1.14, "stable_charges": [1, 0, -1], "transition_levels": [{"charges": "+1/0", "above_valence_band_eV": 0.36, "below_conduction_band_eV": 0.78}, {"charges": "0/-1", "above_valence_band_eV": 1.06, "below_conduction_band_eV": 0.08}], "capture_of_a_carrier": {"check_of_the_relaxation_energy": {"method": "r²SCAN in VASP, on its own structures, corrected for each cell's size", "in_the_first_supercell_at_one_k_point_eV": 0.14, "in_128_atoms_with_four_k_points_eV": 0.09}, "charge_before": 1, "captures": "electron", "zero_phonon_line_eV": 0.78, "relaxation_energy_eV": 0.15, "mean_phonon_energy_meV": 54, "huang_rhys_factor": 2.8, "classical_barrier_to_nonradiative_capture_eV": 0.65, "emission_peak_if_radiative_eV": 0.63, "emission_width_at_300_K_eV": 0.24}}}, "DD-RSH-CAM": {"method": {"name": "DD-RSH-CAM supercell at one k-point, with the atoms relaxed from where r²SCAN left them after a search in PBEsol, and corrected for its size, with r²SCAN's changes of energy in a larger supercell of 128 atoms at four k-points", "program": "Our DFT code, after the semilocal runs in VASP 6.6.1, with our own scripts for the search, the relaxations and the size correction", "known_error": "As it's run here, against 9 measured levels of interstitials (all in Si or Ge), this method was 0.23 eV off on average, or 20% of the gap (54% at worst), and mostly too high, where guessing mid-gap is 26% off. Any that it didn't find in the gap (2) count as at its edge. That missed our pass mark, since it lacked over a fifth of the levels. It gave no value for 1 more. The tests of the method as it's run here weren't blind: the calculation, and our rules for which values count, were refined after results on those cases had been seen, though nothing was fitted to them."}, "values": {"host_band_gap_eV": 1.09, "stable_charges": [1, 0, -1], "transition_levels": [{"charges": "+1/0", "above_valence_band_eV": 0.38, "below_conduction_band_eV": 0.71}, {"charges": "0/-1", "above_valence_band_eV": 1.02, "below_conduction_band_eV": 0.07}], "capture_of_a_carrier": {"check_of_the_relaxation_energy": {"method": "r²SCAN in VASP, on its own structures, corrected for each cell's size", "in_the_first_supercell_at_one_k_point_eV": 0.14, "in_128_atoms_with_four_k_points_eV": 0.09}, "charge_before": 1, "captures": "electron", "zero_phonon_line_eV": 0.71, "relaxation_energy_eV": 0.15, "mean_phonon_energy_meV": 53, "huang_rhys_factor": 2.9, "classical_barrier_to_nonradiative_capture_eV": 0.51, "emission_peak_if_radiative_eV": 0.56, "emission_width_at_300_K_eV": 0.24}}}}, "agreement": "The functionals r²SCAN, HSE06 and DD-RSH-CAM agree that this defect can turn positive (a donor level) or negative (an acceptor level), and that it is stable at a charge of +1, 0 and −1. A level counts here however deep it is, and needn't dope the crystal. Of the levels that can be compared, (+1/0) differs most: r²SCAN, HSE06 and DD-RSH-CAM put it 39%, 32% and 35% of the way up their gaps, and differ by 7% of the gap. These results aren't independent: the hybrids start from r²SCAN's structures and spins, or from each other's, and try no other charge, and r²SCAN takes HSE06's band edges.", "formation_energy_from_the_elements_in_mid_gap": {"about": "The guest comes from its element at 0 K, and any atom that it replaces returns to its own, so no compound limits their chemical potentials. The Fermi level is in the middle of HSE06's gap, and each method has its own lowest charge there. The elements have r²SCAN's structures and magnetic orders in each method, but for weak moments and moves worth under 0.05 eV, and any change that r²SCAN found in a larger supercell is added in each. Unless it's noted otherwise, the r²SCAN and rev-vdW-DF2 values are VASP's, shifted by our DFT code's difference from it on single points in r²SCAN. The HSE06 value comes from the same code and supercells as its levels, with no dispersion forces. The rev-vdW-DF2 value comes from single points in VASP on r²SCAN's structures and spins, at each charge within 0.5 eV of the lowest in r²SCAN. HSE06's and rev-vdW-DF2's formation energies haven't been checked against measurements.", "r²SCAN": {"program": "VASP, shifted towards our DFT code", "charge": 0, "energy_eV": 3.71}, "HSE06": {"program": "our DFT code", "charge": 0, "energy_eV": 3.9, "by_charge_with_fermi_level_at_valence_band_top_eV": {"+1": 3.54, "0": 3.9, "−1": 4.96}}, "rev-vdW-DF2": {"program": "VASP, shifted towards our DFT code", "charge": 0, "energy_eV": 3.56}, "agreement": {"on_the_sign": "they agree", "spread_eV": 0.34, "spread_as_percent_of_the_mean_size": 9}}, "explaining_quantities": {"about": "These are for the first supercell, and the charges that came out stable, except those whose energy is only an estimate. Each functional relaxes from the last one's structure, and stops once it's predicted to gain under 8 meV more (16 in r²SCAN, after its first step), so distances may be a few hundredths of an Å off its own minimum, or still the last one's. One k-point can split bonds that should be equal, by as much as 6% for a soft centre in a narrow gap, and so a splitting of that size doesn't show a real distortion. A guest's move off its site may be false too. Orbitals are Kohn–Sham ones at the supercell's one k-point, which misses the band edges, and count from that functional's own valence-band top with no correction for the cell's charge, so they aren't transition levels. The nearest atoms needn't all be bonded.", "host_band_edges_on_r²SCAN's_structure_with_the_mean_potentials_aligned": {"r²SCAN": {"valence_band_top_eV": 0.0, "conduction_band_bottom_eV": 0.79}, "HSE06": {"valence_band_top_eV": -0.26, "conduction_band_bottom_eV": 0.88}}, "host_static_permittivity_in_r²SCAN_principal_values": [11.7, 11.7, 11.7], "r²SCAN": {"moments_and_shares": "within VASP's atomic spheres", "by_charge": {"+1": {"nearest_atoms_Å": {"Si": [1.77, 1.84, 1.84, 3.25]}, "largest_move_of_a_host_atom_Å": 0.72, "the_cell's_moment_μB": 1, "moment_on_the_guest_μB": 0.33, "highest_filled_orbital": {"eV": -0.33, "percent_on_the_guest": 2}, "lowest_empty_orbital": {"eV": 0.53, "percent_on_the_guest": 48}}, "0": {"no_atom_moved_in_this_functional": true, "nearest_atoms_Å": {"Si": [1.75, 1.8, 1.8, 3.18]}, "largest_move_of_a_host_atom_Å": 0.57, "the_cell's_moment_μB": 0, "highest_filled_orbital": {"eV": 0.19, "percent_on_the_guest": 47}, "lowest_empty_orbital": {"eV": 0.96, "percent_on_the_guest": 4}}, "-1": {"nearest_atoms_Å": {"Si": [1.77, 1.79, 1.79, 3.19]}, "largest_move_of_a_host_atom_Å": 0.79, "the_cell's_moment_μB": 1, "moment_on_the_guest_μB": 0.02, "highest_filled_orbital": {"eV": 0.5, "percent_on_the_guest": 27}, "lowest_empty_orbital": {"eV": 0.97, "percent_on_the_guest": 4}}}}, "HSE06": {"moments_and_shares": "Hirshfeld's and Voronoi's, in our DFT code", "by_charge": {"+1": {"nearest_atoms_Å": {"Si": [1.77, 1.84, 1.84, 3.26]}, "largest_move_of_a_host_atom_Å": 0.72, "the_cell's_moment_μB": 1, "moment_on_the_guest_μB": 0.46, "highest_filled_orbital": {"eV": -0.4, "percent_on_the_guest": 1}, "lowest_empty_orbital": {"eV": 0.89, "percent_on_the_guest": 38}}, "0": {"nearest_atoms_Å": {"Si": [1.74, 1.8, 1.8, 3.19]}, "largest_move_of_a_host_atom_Å": 0.58, "the_cell's_moment_μB": 0, "highest_filled_orbital": {"eV": 0.16, "percent_on_the_guest": 36}, "lowest_empty_orbital": {"eV": 1.39, "percent_on_the_guest": 2}}, "-1": {"nearest_atoms_Å": {"Si": [1.77, 1.79, 1.79, 3.19]}, "largest_move_of_a_host_atom_Å": 0.78, "the_cell's_moment_μB": 1, "moment_on_the_guest_μB": 0.04, "highest_filled_orbital": {"eV": 0.55, "percent_on_the_guest": 11}, "lowest_empty_orbital": {"eV": 1.34, "percent_on_the_guest": 2}}}}, "DD-RSH-CAM": {"moments_and_shares": "Hirshfeld's and Voronoi's, in our DFT code", "by_charge": {"+1": {"nearest_atoms_Å": {"Si": [1.77, 1.84, 1.84, 3.26]}, "largest_move_of_a_host_atom_Å": 0.72, "the_cell's_moment_μB": 1, "moment_on_the_guest_μB": 0.46, "highest_filled_orbital": {"eV": -0.38, "percent_on_the_guest": 1}, "lowest_empty_orbital": {"eV": 0.92, "percent_on_the_guest": 36}}, "0": {"nearest_atoms_Å": {"Si": [1.74, 1.79, 1.79, 3.19]}, "largest_move_of_a_host_atom_Å": 0.58, "the_cell's_moment_μB": 0, "highest_filled_orbital": {"eV": 0.15, "percent_on_the_guest": 36}, "lowest_empty_orbital": {"eV": 1.35, "percent_on_the_guest": 2}}, "-1": {"nearest_atoms_Å": {"Si": [1.77, 1.79, 1.79, 3.19]}, "largest_move_of_a_host_atom_Å": 0.78, "the_cell's_moment_μB": 1, "moment_on_the_guest_μB": 0.05, "highest_filled_orbital": {"eV": 0.52, "percent_on_the_guest": 11}, "lowest_empty_orbital": {"eV": 1.26, "percent_on_the_guest": 3}}}}}, "structure": {"host": {"relaxed_in": "r²SCAN", "relaxed_by": "our DFT code", "origin_choice": 2, "cell": {"a": 5.444}, "sites": [["Si", "8a", 0.125, 0.125, 0.125]], "starting_structure": "a measured one from the Crystallography Open Database"}, "defect_in_r²SCAN": {"supercell_vectors_Å": [[8.167, -8.167, 0.0], [8.167, 0.0, 8.167], [0.0, -8.167, 8.167]], "the_16_nearest_atoms_from_the_guest_by_charge_Å": {"+1": [["Si", -0.01, 0.01, -1.77], ["Si", -1.24, 1.25, 0.54], ["Si", 1.24, -1.24, 0.54], ["Si", 2.74, 0.06, 1.75], ["Si", -0.06, -2.74, 1.75], ["Si", -2.75, -0.06, 1.75], ["Si", 0.05, 2.75, 1.75], ["Si", 1.49, 1.5, -2.63], ["Si", -1.49, -1.49, -2.64], ["Si", 1.39, 1.39, 3.12], ["Si", -1.39, -1.39, 3.12], ["Si", 2.62, -2.62, -1.01], ["Si", -2.62, 2.62, -1.01], ["Si", 2.72, 2.72, -1.04], ["Si", -2.72, -2.72, -1.04], ["Si", 4.07, 1.36, 0.31]], "0": [["Si", -0.02, -0.03, 1.75], ["Si", 1.2, -1.26, -0.44], ["Si", -1.25, 1.22, -0.44], ["Si", 2.74, 0.01, -1.62], ["Si", 0.01, 2.75, -1.63], ["Si", -2.79, -0.06, -1.61], ["Si", -0.07, -2.79, -1.62], ["Si", 1.42, 1.44, 2.75], ["Si", -1.47, -1.49, 2.74], ["Si", 1.37, 1.37, -2.97], ["Si", -1.42, -1.41, -2.97], ["Si", 2.58, -2.63, 1.11], ["Si", -2.63, 2.59, 1.11], ["Si", 2.67, 2.67, 1.17], ["Si", -2.73, -2.73, 1.18], ["Si", 4.04, 1.32, -0.17]], "-1": [["Si", 0.36, -0.38, 1.69], ["Si", -1.23, 1.22, -0.45], ["Si", 1.19, -1.22, -0.56], ["Si", 0.03, 2.71, -1.68], ["Si", -2.72, -0.05, -1.68], ["Si", 2.77, 0.01, -1.73], ["Si", -0.03, -2.79, -1.73], ["Si", 1.46, 1.38, 2.66], ["Si", -1.39, -1.49, 2.65], ["Si", 1.39, 1.38, -3.06], ["Si", -1.4, -1.42, -3.06], ["Si", 2.53, -2.56, 1.03], ["Si", -2.63, 2.61, 1.01], ["Si", 2.71, 2.65, 1.11], ["Si", -2.67, -2.73, 1.11], ["Si", 1.36, 4.02, -0.25]]}}}, "notes": {"on all the methods": ["Charges from +4 to −2 were calculated, in a supercell of 54 atoms whose images lie 11.5 Å apart. There, at one mean-value k-point, away from Γ, VASP relaxed 78 defect structures with PBEsol, and then, with r²SCAN, the best at each charge that the defect held. A relaxation stops, often at its first step in the second functional, once it is predicted to gain under 4 meV more in the first or 8 meV in the second (16 after its first step), and that gain is counted. One that runs out of steps may have up to 50 meV left. The size correction (after Kumagai and Oba) uses a static permittivity of 11.7. Of the structures in PBEsol, 48 began from random places, at charges of +1, 0, −1 and −2. Where PBEsol left other forms near the best there, the lowest few were relaxed in r²SCAN too. That stage found no clearly lower state that is counted.", "The level (0/−1) lies so near the conduction-band bottom that the charge −1 may not be stable.", "Only its likeliest places and some random ones were calculated, so a lower one may have been missed.", "A guest that takes a host atom's site, and leaves that atom between the others, can count as this defect too, but the search often misses such forms. The values aren't compared with those of the two as separate defects, which may cost less.", "Only the nearest neighbours are listed, so longer bonds may be left out.", "Every value leaves out spin–orbit coupling, which in r²SCAN narrows the host's gap by 0.02 eV (2%).", "The host was relaxed with its symmetry kept. On a coarser k-mesh that both codes took, VASP's gap with the supercell's PAW files differs from our DFT code's in HSE06 by +0.010 eV (+0.9%), and in DD-RSH-CAM by +0.034 eV (+3.1%).", "DD-RSH-CAM's share of exact exchange comes from the electronic permittivity in r²SCAN, and wasn't made self-consistent. Fitted to the screening in the random-phase approximation on r²SCAN's bands, its inverse range is 1.23 Å⁻¹.", "The search can still miss a lower structure. In 91 settled defects of a random sample, twelve further random starting structures at each charge that they held lowered the least energy at some Fermi level by over 0.1 eV in 11, in r²SCAN's first supercell. The median of those falls was 0.4 eV (17% of the gap), and the largest 1.9 eV. Counting unstable charges too, 27 of 424 states fell by over 0.1 eV. This record's values include no such further random structures.", "To scale any error here, 0.1 eV is 8.8% of this crystal's gap in HSE06. The tests and other runs of ours that the methods' notes cite mostly used earlier builds of the programs."], "on r²SCAN": ["Aligned by the mean electrostatic potential, HSE06's valence-band top lies 0.26 eV below r²SCAN's, and its conduction-band bottom 0.09 eV above r²SCAN's, whose gap is 0.79 eV with the supercell's settings. Unless it is said below, a deep level stays put while those edges move, so its depth changes by that edge's shift.", "With r²SCAN, VASP also relaxed the states that are stable or nearly so in a larger supercell, of 128 atoms whose images lie 15.4 Å apart, and corrected them likewise. That changed their energies by +0.10 eV at +1, +0.10 eV at 0 and +0.03 eV at −1. In that cell they and the perfect crystal were last relaxed with four k-points in place of one, which by itself changed their energies by up to 0.14 eV. The results include those changes, while the structures and the relaxation that follows a capture are the first cell's. Any other charge takes the change of the nearest one that was repeated. Counting from the valence-band top, the first cell alone gave (+1/0) at 0.45 eV; (0/−1) at 1.12 eV. A still larger cell might move the formation energy by up to as much again, either way.", "At a charge of +1, with one unpaired electron and 60% of the atoms' spin on one C, it has 3 Si at 1.77 to 1.84 Å, and one Si atom has moved 0.7 Å away from it. At a charge of 0, it has 3 Si at 1.75 to 1.80 Å. At a charge of −1, with one unpaired electron and 40% of the atoms' spin on one Si, it has 3 Si at 1.79 Å, and one Si atom has moved 0.8 Å away from it.", "From its element at 0 K, whatever else that would form, it costs 0.59 eV less.", "At a charge of +1 the defect can capture an electron from the conduction-band bottom, which frees 0.69 eV. The atoms then move, by 1.2 amu^½ Å in mass-weighted distance, and give 0.14 eV to phonons, so the emission peaks at 0.56 eV. By the forces that set off that motion, the phonons' mean energy is 53 meV, and so the Huang–Rhys factor is 2.6. That makes the band 0.20 eV wide at half its height in the cold, and 0.23 eV at 300 K. The two states' parabolas cross 0.58 eV up, which is the classical barrier to capture without light. Any error in HSE06's gap passes into these energies. Stiff modes rule the phonons' mean energy, so the Huang–Rhys factor is a lower bound. In our tests of an earlier version of this method in GaN, emission peaks were 0.15 to 0.9 eV too low, or 4 to 26% of its gap.", "With the Fermi level at the valence-band top, the formation energy is 6.65 eV at a charge of +4. By these runs that charge is never stable, and in a larger cell the defect may not keep it.", "The chemical potentials rest on energies at 0 K in r²SCAN, by our DFT code, of the elements, the host and any competing phases, each relaxed within its symmetry and searched for lower magnetic states in small cells. Those phases were picked from lists of known and predicted crystals by earlier calculations and learned potentials' estimates, so one may have been missed. Unmeasured cells that seem to be only the host with a little of the guest weren't counted."], "on HSE06": ["Our DFT code then relaxed the perfect cell and seven of the defect's structures in HSE06, on the same lattice. The perfect cell's atoms hardly moved. The valence-band top is the perfect cell's highest level, moved by HSE06's step from its k-point to the true top, and the gap of 1.1 eV is HSE06's by our DFT code.", "At each structure's end our DFT code searched for a lower electronic state, with the net spin free. The atoms were held in that search, so it can miss a state that is lower only once they have moved. For the states that count it found none more than 0.03 eV lower.", "With r²SCAN, VASP also relaxed the states that are stable or nearly so in a larger supercell, of 128 atoms whose images lie 15.4 Å apart, and corrected them likewise. That changed their energies by +0.10 eV at +1, +0.10 eV at 0 and +0.03 eV at −1. In that cell they and the perfect crystal were last relaxed with four k-points in place of one, which by itself changed their energies by up to 0.14 eV. HSE06 wasn't run in that cell, and its energies at those charges are given the same changes. Any other charge takes the change of the nearest one that was repeated.", "As the Fermi level rises through the gap, the defect's charge goes from +1 to 0, then −1. (+1/0) lies 0.36 eV above the valence-band top and 0.78 eV below the conduction-band bottom. (0/−1) lies 1.06 eV above the valence-band top and 0.08 eV below the conduction-band bottom.", "Counting from the valence-band top, the study from r²SCAN's energies, in the same gap, has (+1/0) at 0.45 eV; (0/−1) at 1.05 eV.", "At a charge of +1, with one unpaired electron and 46% of the atoms' spin on one C, it has 3 Si at 1.77 to 1.84 Å, and one Si atom has moved 0.7 Å away from it. At a charge of 0, it has 3 Si at 1.74 to 1.80 Å. At a charge of −1, with one unpaired electron, it has 3 Si at 1.78 Å, and one Si atom has moved 0.8 Å away from it.", "In HSE06 some of the charge is in a band at a charge of +4, so that state is left out.", "The defect's own relaxation in HSE06 gained 0.02 eV at +2, 0.00 eV at +1, 0.01 eV at 0, 0.01 eV at −1 and 0.01 eV at −2.", "At a charge of +1 the defect can capture an electron from the conduction-band bottom, which frees 0.78 eV. The atoms then move, by 1.2 amu^½ Å in mass-weighted distance, and give 0.15 eV to phonons, so the emission peaks at 0.63 eV. By the forces that set off that motion, the phonons' mean energy is 54 meV, and so the Huang–Rhys factor is 2.8. That makes the band 0.21 eV wide at half its height in the cold, and 0.24 eV at 300 K. The two states' parabolas cross 0.65 eV up, which is the classical barrier to capture without light. Any error in HSE06's gap passes into these energies. Stiff modes rule the phonons' mean energy, so the Huang–Rhys factor is a lower bound. This hybrid's light, as it's calculated here, wasn't checked against measurement."], "on DD-RSH-CAM": ["Our DFT code then relaxed the perfect cell and seven of the defect's structures in DD-RSH-CAM, on the same lattice. The perfect cell's atoms hardly moved. The valence-band top is the perfect cell's highest level, moved by DD-RSH-CAM's step from its k-point to the true top, and the gap of 1.1 eV is DD-RSH-CAM's by our DFT code. DD-RSH-CAM's share of exact exchange falls from 100% at short range to 8% at long range, which is the inverse of the crystal's electronic permittivity, and is half way between at 0.4 Å.", "At each structure's end our DFT code searched for a lower electronic state, with the net spin free. The atoms were held in that search, so it can miss a state that is lower only once they have moved. For the states that count it found none more than 0.03 eV lower.", "With r²SCAN, VASP also relaxed the states that are stable or nearly so in a larger supercell, of 128 atoms whose images lie 15.4 Å apart, and corrected them likewise. That changed their energies by +0.10 eV at +1, +0.10 eV at 0 and +0.03 eV at −1. In that cell they and the perfect crystal were last relaxed with four k-points in place of one, which by itself changed their energies by up to 0.14 eV. DD-RSH-CAM wasn't run in that cell, and its energies at those charges are given the same changes. Any other charge takes the change of the nearest one that was repeated.", "As the Fermi level rises through the gap, the defect's charge goes from +1 to 0, then −1. (+1/0) lies 0.38 eV above the valence-band top and 0.71 eV below the conduction-band bottom. (0/−1) lies 1.02 eV above the valence-band top and 0.07 eV below the conduction-band bottom.", "Counting from the valence-band top, the study from r²SCAN's energies, in HSE06's gap of 1.1 eV, has (+1/0) at 0.45 eV; (0/−1) at 1.05 eV. That puts (+1/0) 0.69 eV and (0/−1) 0.09 eV below HSE06's conduction-band bottom.", "At a charge of +1, with one unpaired electron and 46% of the atoms' spin on one C, it has 3 Si at 1.77 to 1.84 Å, and one Si atom has moved 0.7 Å away from it. At a charge of 0, it has 3 Si at 1.74 to 1.79 Å. At a charge of −1, with one unpaired electron, it has 3 Si at 1.78 Å, and one Si atom has moved 0.8 Å away from it.", "In DD-RSH-CAM some of the charge is in a band at a charge of +4, so that state is left out.", "The defect's own relaxation in DD-RSH-CAM gained 0.01 eV at +2, 0.00 eV at +1, 0.01 eV at 0, 0.01 eV at −1 and 0.01 eV at −2.", "At a charge of +1 the defect can capture an electron from the conduction-band bottom, which frees 0.71 eV. The atoms then move, by 1.2 amu^½ Å in mass-weighted distance, and give 0.15 eV to phonons, so the emission peaks at 0.56 eV. By the forces that set off that motion, the phonons' mean energy is 53 meV, and so the Huang–Rhys factor is 2.9. That makes the band 0.21 eV wide at half its height in the cold, and 0.24 eV at 300 K. The two states' parabolas cross 0.51 eV up, which is the classical barrier to capture without light. Any error in DD-RSH-CAM's gap passes into these energies. Stiff modes rule the phonons' mean energy, so the Huang–Rhys factor is a lower bound. This hybrid's light, as it's calculated here, wasn't checked against measurement."]}, "run_times": ["HSE06 single point, with a search for lower states, in our DFT code (54 atoms): 68 s on 8 vCPUs (AMD EPYC).", "HSE06 relaxation, with a search for lower states, in our DFT code, 2 runs (54 to 55 atoms): 32 to 134 s each on 8 vCPUs (AMD EPYC).", "HSE06 band edges of the host in our DFT code (2 atoms): 5 s on 16 vCPUs (AMD EPYC).", "HSE06 relaxation, with a search for lower states, in our DFT code, 4 runs (55 atoms): 12 to 18 s each on one H100.", "HSE06 relaxation, with a search for lower states, in our DFT code, 3 runs (55 atoms): 12 to 20 s each on one H200.", "DD-RSH-CAM single point, with a search for lower states, in our DFT code (54 atoms): 88 s on 8 vCPUs (AMD EPYC).", "DD-RSH-CAM relaxation, with a search for lower states, in our DFT code, 2 runs (54 to 55 atoms): 38 to 141 s each on 8 vCPUs (AMD EPYC).", "DD-RSH-CAM band edges of the host in our DFT code (2 atoms): 6 s on 16 vCPUs (AMD EPYC).", "DD-RSH-CAM relaxation, with a search for lower states, in our DFT code, 4 runs (55 atoms): 18 to 29 s each on one H100.", "DD-RSH-CAM relaxation, with a search for lower states, in our DFT code, 3 runs (55 atoms): 24 to 35 s each on one H200.", "HSE06 single point, with a search for lower states, in our DFT code (55 atoms): 11 s on one H200.", "DD-RSH-CAM single point, with a search for lower states, in our DFT code (55 atoms): 17 s on one H100.", "HSE06 single point of a reference in our DFT code (4 atoms): 16 s on 8 vCPUs (AMD EPYC).", "r²SCAN single point, with a search for lower states, in our DFT code, 4 runs (54 to 55 atoms): 24 to 33 s each on 8 vCPUs (AMD EPYC).", "r²SCAN single point of a reference in our DFT code (4 atoms): 4 s on 8 vCPUs (AMD EPYC).", "G₀W₀ of the host in our DFT code (2 atoms): 5 s on 16 vCPUs (AMD EPYC).", "G₀W₀ of a doped supercell in our DFT code (55 atoms): 25 s on 16 vCPUs (AMD EPYC)."]}